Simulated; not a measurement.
{"formula": "CaPd2As2", "space_group": "I4/mmm", "property": "surface energy and work function", "of": {"face": "(1 0 1)", "terminations": ["Pd, with As at 0.52 Å beneath it as cut", "Ca, with Pd at 0.99 Å beneath it as cut"]}, "method": {"name": "r²SCAN on a slab", "program": "dft", "known_error": "In our r²SCAN tests, work functions were 0.2 eV too low on average and up to 0.7 (37 faces of 16 crystals), and five elements' mean surface energies within 21% of measurement; compounds' are untested."}, "notes": ["The surface stress is rough: in our test on one face of a metal, it went from 0.8 to 1.9 N/m with the mesh and the thickness.", "The cut breaks 16.8 Ca–As (3.28 Å), 8.4 Pd–As (2.53 Å) and 8.4 Pd–Pd (3.04 Å) bonds per nm², for the two new faces together.", "The slab's two sides differ, so its energy and stress are their means, and any pair of numbers is in the order of the terminations.", "The slab is bare and stoichiometric. A learned potential (PET-OMat) chose its cut and starting positions, from which r²SCAN relaxed it, with its middle held. A reconstruction may have been missed, and no other thickness was tried."], "structure": {"cell": {"a": 4.298, "c": 10.241}, "sites": [["Ca", "2a", 0, 0, 0], ["Pd", "4d", 0, 0.5, 0.25], ["As", "4e", 0, 0, 0.3804]], "relaxed_in": "r²SCAN", "starting_structure": "a calculated one from the Materials Project", "slab": {"atoms": 20, "thickness_A": 15.9, "surface_cell": {"a": 4.3, "b": 5.95, "gamma": 111.2}}}, "values": {"mean_surface_energy_J_per_m2": 0.83, "work_function_eV": [4.9, 2.36], "mean_tensile_surface_stress_averaged_over_directions_N_per_m": 0.7, "outer_atoms_move_out_from_slab_middle_A": [{"Pd": -0.51}, {"Ca": -0.46}]}, "ground_state": {"method": "r²SCAN", "program": "dft", "energy_above_hull_meV_per_atom": 15, "magnetic_order": "none"}, "notes_on_the_results": {"notes": ["Another cut of this face gives 0.81 J/m²."]}, "run_times": {"this_property": ["The learned potential PET-OMat, first guess at the structure, which DFT may not use (5 atoms): 8 s on 4 vCPUs (Intel Xeon).", "The learned potential PET-OMat, screening and relaxations of candidate slabs, 3 runs (at most 112 atoms): from 55 s (1 face) to 3.0 min (13 faces) on 16 vCPUs, summing to 4.9 min.", "r²SCAN relaxation in a fixed cell (30 atoms, 45 k-points, cell with vacuum, 7 steps): 66 s on 16 vCPUs (AMD EPYC).", "r²SCAN single point (30 atoms, 91 k-points, cell with vacuum): 49 s on 16 vCPUs (AMD EPYC).", "r²SCAN single point (5 atoms, 2,275 k-points): 55 s on 4 vCPUs (AMD EPYC 9R45).", "r²SCAN relaxation in a fixed cell, 4 runs (cell with vacuum): from 30 s (15 atoms, 81 k-points, 5 steps) to 1.8 min (40 atoms, 35 k-points, 5 steps) on 16 vCPUs (AMD EPYC), summing to 4.2 min.", "r²SCAN single point, 3 runs: from 19 s (5 atoms, 13×13×13 k-mesh) to 62 s (15 atoms, 169 k-points, cell with vacuum) on 4 vCPUs (AMD EPYC), summing to 2.3 min.", "r²SCAN single point, 5 runs: from 30 s (10 atoms, 1,183 k-points) to 1.7 min (40 atoms, 70 k-points, cell with vacuum) on 16 vCPUs (AMD EPYC), summing to 4.9 min.", "Together these used 4.5 vCPU-hours.", "These runs were for 5 cuts of its faces together."]}}